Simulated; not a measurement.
{"formula": "Ba2Pd6InAs", "space_group": "R-3m", "property": "Bader charges", "method": {"name": "r²SCAN, with Bader's analysis of the density", "program": "our DFT code", "known_error": "In our tests on over 100 crystals, our DFT code's and VASP's mean charges of an element differed by 0.01 e in the median, and by about 0.3 e at most, in perchlorates, where our DFT code's match a calculation with all the electrons."}, "notes": ["A Bader charge is not an oxidation state: in a salt it's usually smaller, and in an alloy it also counts how the atoms share the space.", "Our own script averages the atoms' charges, and gives any maximum of the density on a bond between two like atoms of a non-metal or metalloid to those atoms.", "Electrons between the atoms, as in an electride, count as an atom's unless the density has a maximum there."], "values": {"mean_charges_e": {"Ba": 1.35, "Pd": -0.5, "In": 0.44, "As": -0.17}, "mean_basin_volumes_Å3": {"Ba": 28.2, "Pd": 22.7, "In": 20.8, "As": 18.6}}, "structure": {"cell": {"a": 6.684, "c": 17.975}, "sites": [["Ba", "6c", 0, 0, 0.2791], ["Pd", "18h", 0.1373, 0.8627, 0.1179], ["In", "3a", 0, 0, 0], ["As", "3b", 0, 0, 0.5]], "relaxed_in": "r²SCAN", "starting_structure": "a calculated one from the Alexandria database"}, "ground_state": {"method": "r²SCAN", "program": "our DFT code", "energy_above_hull_meV_per_atom": 50, "magnetic_order": "none"}, "run_times": {"this_property": ["Our DFT code, r²SCAN single point with Bader charges (10 atoms, 432 k-points): 31 s on 4 vCPUs (AMD EPYC)."]}}